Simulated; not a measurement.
{"formula": "BaCrIO6", "space_group": "P312", "property": "Bader charges", "method": {"name": "r²SCAN, with Bader's analysis of the density", "program": "our DFT code", "known_error": "In our tests on over 100 crystals, our DFT code's and VASP's mean charges of an element differed by 0.01 e in the median, and by about 0.3 e at most, in perchlorates, where our DFT code's match a calculation with all the electrons."}, "notes": ["A Bader charge is not an oxidation state: in a salt it's usually smaller, and in an alloy it also counts how the atoms share the space.", "Our own script averages the atoms' charges, and gives any maximum of the density on a bond between two like atoms of a non-metal or metalloid to those atoms.", "The values leave out spin–orbit coupling.", "The remaining notes are on the crystal's structure and ground state.", "r²SCAN can choose the wrong magnetic order, or give one to a crystal that really has none."], "caution": "The crystal's structure or ground state is in some doubt; see the notes after the results.", "values": {"mean_charges_e": {"Ba": 1.72, "Cr": 1.88, "I": 3.57, "O": -1.19}, "mean_basin_volumes_Å3": {"Ba": 25.9, "Cr": 7.8, "I": 8.7, "O": 15.2}}, "structure": {"cell": {"a": 5.171, "c": 5.796}, "sites": [["Ba", "1a", 0, 0, 0], ["Cr", "1d", "1/3", "2/3", 0.5], ["I", "1f", "2/3", "1/3", 0.5], ["O", "6l", 0.3876, 0.0131, 0.6855]], "relaxed_in": "r²SCAN", "starting_structure": "a calculated one from the Alexandria database"}, "ground_state": {"method": "r²SCAN", "program": "our DFT code", "energy_above_hull_meV_per_atom": 85, "magnetic_order": "antiferromagnetic"}, "notes_on_the_results": {"notes": ["The remaining notes are on the crystal's structure and ground state.", "A non-collinear magnetic order, of which none was calculated, is likely to be lower.", "Without a U, the gap in r²SCAN of a compound with moments on an open d shell can be several times too narrow."]}, "run_times": {"this_property": ["Our DFT code, r²SCAN single point with Bader charges (18 atoms, 256 k-points, spin-polarised): 70 s on 16 vCPUs (Intel Xeon)."]}}